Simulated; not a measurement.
{"formula": "InBr2", "space_group": "Pnna", "property": "effective masses", "method": {"name": "r²SCAN+rVV10 without spin–orbit coupling or phonons, as the bare bands' conductivity masses, averaged over each edge's carriers at 300 K", "program": "The DFT code and BoltzTraP2 26.3.1", "known_error": "In our tests against HSE06 with spin–orbit coupling, r²SCAN's mean masses were 8% off for the electrons of 12 semiconductors and 13% off for the holes of nine, which were mostly too light."}, "notes": ["A carrier's mass is the harmonic mean over directions.", "The distance to the next band is the least at one k-point, among the states within 0.1 eV of the edge.", "The remaining notes are on the crystal's structure and ground state.", "The gap of a halide in r²SCAN+rVV10 is typically 25 to 35% too narrow, by our tests."], "structure": {"cell": {"a": 7.909, "b": 10.144, "c": 10.335}, "sites": [["In", "4c", 0.25, 0, 0.1809], ["In", "4d", 0.6742, 0.25, 0.25], ["Br", "8e", 0.0031, 0.5498, 0.8218], ["Br", "8e", 0.1528, 0.6919, 0.4556]], "relaxed_in": "r²SCAN+rVV10", "starting_structure": "a calculated one from the Materials Project"}, "values": {"electron_mass_mₑ": 0.71, "electron_masses_by_direction_mₑ": {"along b": 0.63, "along a": 0.65, "along c": 0.92}, "electron_density_of_states_mass_mₑ": 0.7, "effective_density_of_conduction_states_at_300_K_per_cm3": 1.5e+19, "conduction_bottom_at": "Γ", "distance_to_the_next_conduction_band_eV": 0.15, "hole_mass_mₑ": 1.5, "hole_masses_by_direction_mₑ": {"along c": 0.71, "along a": 2.1, "along b": 13}, "hole_density_of_states_mass_mₑ": 2.8, "effective_density_of_valence_states_at_300_K_per_cm3": 1.2e+20, "valence_top_at": "Γ", "distance_to_the_next_valence_band_eV": 0.0}, "ground_state": {"method": "r²SCAN+rVV10", "program": "dft", "energy_above_hull_meV_per_atom": 29, "magnetic_order": "none"}, "run_times": {"this_property": ["r²SCAN+rVV10 single point with band energies, 7 runs (24 atoms, 3×3×3 k-mesh): from 7 s (bands at 1 k-point) to 99 s (bands at 320 k-points) on 16 vCPUs (AMD EPYC), summing to 4.6 min.", "BoltzTraP2, band interpolation and Boltzmann transport (24 atoms, 8 bands, 372 irreducible k-points): 7 s on 4 vCPUs (Intel Xeon).", "Together these used 75 vCPU-minutes."]}}